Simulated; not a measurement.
{"step": "RhH(PF3)2* → RhH(PF3)* + PF3*", "face": "RhAl(110)", "about": "Part of a network of reactions for the thermal atomic layer deposition of RhAl on itself. The slab was cut from the crystal at rev-vdW-DF2's lattice (a = 2.990 Å), and is 6.4 Å thick, with its lowest 50% of atoms held and Al and Rh outermost. In rev-vdW-DF2 it had the lowest surface energy of 8 endings of 5 low-index faces that aren't polar, each in its smallest cell, at chemical potentials midway between those of the film's equilibria with its two neighbouring solids. In rev-vdW-DF2's tests of this slab with Cl, CO and an adatom, a finer k-mesh than the energies' moved an energy of adsorption by up to 0.04 eV (2.3%), a wider cell (where the site was the same) by 0.009 eV (0.5%), and more held layers by 0.06 eV (3.7%), where the percentages are of those energies' mean size.", "method": "Plane-wave PAW DFT in our DFT code. rev-vdW-DF2 made the structures and vibrations, from starts that learned potentials proposed, and r²SCAN+rVV10, optB88-vdW and RPBE are single points on those structures. optB88-vdW is close kin to rev-vdW-DF2, so their agreement shows little, and RPBE has no dispersion, so it binds large fragments too weakly. A star marks what is adsorbed. Each fragment is alone in its cell on a clean face, where a film that grows is crowded and rough. Energies are electronic, with no zero-point energy unless they say so. The slab is Al32Rh32, with its lowest 32 atoms held, in a cell of 1.01 nm² by 25 Å, with a dipole correction. Its k-mesh is 2×2 shifted for structures and 3×3 for energies, which are extrapolated from a Gaussian smearing of 0.2 eV. Each energy had a search for lower electronic states. rev-vdW-DF2's also tested for a magnet, and the other methods have spin only where it found one. Wavenumbers are with the slab held still, so by the reduced mass the stretch of a bond to one of its atoms is too low, by up to about half where that atom is much the lighter. Reactants and products are each at their lowest found, and apart, from runs that aren't among those timed here. Atoms count as bonded within 1.22 times the sum of their covalent radii plus 0.1 Å, and hollows of different stacking aren't told apart.", "search": "The learned potential PET-MAD began 36 scans and 80 guesses with the bonds half made, and refined the lowest, which it also tried at 24 other places. Another learned potential climbed from 32 copies of the lowest tops. A second search began from a low pose of RhH(PF3)2* that DFT had relaxed, and DFT also tried pulling that apart. DFT tried 2 of the lowest paths, and a lower one may exist. Moves between sites and conformers are taken to be faster than the step. One calculator jumped between all these structures, which is the likely cause of any warning on its trajectory's energy.", "known_errors": ["Against 15 barriers of small molecules on Ru, Rh, Ir and NiAl, derived from measurements (three are those of functionals that match molecular beams, one of them RPBE), the mean absolute error was 0.41 eV (46% of the mean size) in rev-vdW-DF2, 0.50 (55%) in r²SCAN+rVV10, 0.35 (39%) in optB88-vdW and 0.16 (18%) in RPBE. On average rev-vdW-DF2 put the 7 from the gas 0.56 eV (77%) too low, the 5 splittings on the surface 0.29 eV (31%) too low and the 3 recombinations 0.28 eV (22%) too high. In rev-vdW-DF2, 29 differences between them of over 0.2 eV (0.87 on average) were 58% off, and 86% had the right sign. So rev-vdW-DF2 missed our pass mark (0.2 eV and 25%, with differences under 50% off and 85% right in sign). RPBE met it. Trends between faces are barely tested. No measured case had a halogen, a precursor or a large ligand, or was on Mo or a silicide.", "In all 26 whole reactions that were checked against tabulated enthalpies (of metal halides, carbonyls and RuO₄), all four methods put the way from the gaseous precursor to the film too far uphill, by a mean 1.6 to 1.9 eV a molecule (47% to 57% of the mean size). Their spread doesn't show this error, and how it's shared among the steps is unknown.", "A random 162 steps were searched again on PET-MAD alone, about three times as hard and from another seed. In rev-vdW-DF2 its top was over 0.1 eV lower (about 14% of a typical barrier) in 24, and that much higher in 11. Only 10 of the lower ones were converged saddles that lead to the products, and those were at most 0.5 eV lower.", "As a test of the program alone, VASP made r²SCAN+rVV10 single points on the same structures for 1099 steps of smaller fragments without spin. Its barriers differed from our DFT code's by a mean 0.004 eV (0.6% of their mean size), and by at most 0.03."], "top_above_the_reactants_eV": {"rev-vdW-DF2": 0.64, "r²SCAN+rVV10": 0.62, "optB88-vdW": 0.66, "RPBE": 0.67, "range": "0.05 eV, 8% of their mean size (0.04 eV without RPBE)"}, "reaction_energy_eV": {"rev-vdW-DF2": -0.45, "r²SCAN+rVV10": -0.53, "optB88-vdW": -0.42, "RPBE": -0.42, "range": "0.11 eV, 24% of their mean size (0.11 eV without RPBE)", "signs": "agree"}, "rates": {"about": "By transition-state theory, at kT/h over the highest in free energy of the top and the two sides, with no tunnelling, diffusion or count of equivalent paths. Where two fragments meet, a constant is per site, and is to be multiplied by both coverages. The adsorbate's atoms vibrate harmonically on a rigid slab, with imaginary modes and those under 50 cm⁻¹ raised to that, which understates the entropy of what is loosely bound.", "°C": [200, 300, 400], "forward": {"rev-vdW-DF2_zero_point_change_to_the_top_eV": -0.04, "rev-vdW-DF2_prefactor_over_the_top_at_300_°C_per_s": "1.1e+13", "log10_rate_constant_per_s": {"rev-vdW-DF2": [6.6, 7.8, 8.6], "r²SCAN+rVV10": [6.9, 8.0, 8.8], "optB88-vdW": [6.4, 7.6, 8.5], "RPBE": [6.3, 7.5, 8.4], "range": [0.6, 0.5, 0.4], "range_without_RPBE": [0.5, 0.4, 0.3]}}, "backward": {"rev-vdW-DF2_zero_point_change_to_the_top_eV": -0.04, "rev-vdW-DF2_prefactor_over_the_top_at_300_°C_per_s": "1.1e+13", "log10_rate_constant_per_s": {"rev-vdW-DF2": [1.9, 3.9, 5.3], "r²SCAN+rVV10": [1.2, 3.3, 4.8], "optB88-vdW": [2.0, 3.9, 5.3], "RPBE": [1.8, 3.8, 5.2], "range": [0.8, 0.6, 0.5], "range_without_RPBE": [0.8, 0.6, 0.5]}}}, "in_rev-vdW-DF2": {"apart": {"RhH(PF3)2*": "Rh to 2 Al and 2 Rh; H to 1 Rh", "RhH(PF3)*": "Rh to 2 Al and 2 Rh; H to 1 Rh", "PF3*": "P to 1 Rh"}, "along_the_path": {"top": {"eV_against_the_top_on_the_structures_mesh": 0.0, "parting_Rh1–F2_Å": 2.66, "bonded": "Rh to 1 Al and 2 Rh; P to 1 Rh; H to 1 Rh"}, "after": {"eV_against_the_top_on_the_structures_mesh": -0.12, "parting_Rh1–F2_Å": 2.95, "bonded": "Rh to 1 Al and 2 Rh; P to 1 Rh; H to 1 Rh"}}, "at_the_top": {"bonds_to_the_slab_Å": {"Rh1–Al(s)": [2.4], "Rh1–Rh(s)": [2.75, 2.78], "P3–Rh(s)": [2.18], "H10–Rh(s)": [1.78]}, "own_bonds_Å": {"F2–P3": 1.61, "P3–F4": 1.58, "P3–F5": 1.58, "Rh1–P7": 2.15, "F6–P7": 1.59, "P7–F8": 1.58, "P7–F9": 1.6, "Rh1–H10": 1.75}, "bader_charge_e": -0.75, "bader_charges_e": {"Rh1": -0.41, "F2": -0.81, "P3": 2.35, "F4": -0.8, "F5": -0.8, "F6": -0.79, "P7": 2.36, "F8": -0.8, "F9": -0.83}, "work_function_eV": {"clean": 5.05, "with_it": 5.32}, "d_band_centre_of_the_bonded_atoms_when_clean_eV": -1.61, "largest_move_of_a_slab_atom_Å": 0.21, "wavenumbers_cm-1": "281i 19 35 38 40 48 54 77 97 136 174 188 193 198 202 271 332 342 343 351 482 492 725 747 793 798 815 825 1116 1205", "structure_Å": "Rh1 0.00 0.00 2.00; F2 -2.46 -0.31 2.97; P3 -3.49 0.66 2.20; F4 -3.15 1.96 3.03; F5 -4.76 0.22 3.02; F6 0.30 1.80 4.72; P7 0.81 1.55 3.24; F8 2.35 1.43 3.59; F9 0.83 3.09 2.79; H10 0.96 -1.26 1.27; Al(s) -0.95 0.79 -0.06; Rh(s) 1.69 0.63 -0.12; Rh(s) 0.00 -1.72 -0.16; Rh(s) -3.54 0.71 0.02"}}, "run_times": ["a search for a fragment's poses with the learned potential PET-MAD (74 atoms): 700 s on 16 vCPUs (Intel Xeon).", "a search for a step's saddles with the learned potential PET-MAD, 2 runs (74 atoms): 1,291 to 2,195 s each on 16 vCPUs (AMD EPYC, Intel Xeon).", "rev-vdW-DF2 search for a saddle and its ends in our DFT code, with the learned potential PET-MAD choosing the steps, 4 runs (74 atoms): 457 to 3,809 s each on 16 vCPUs (AMD EPYC, Intel Xeon).", "rev-vdW-DF2 relaxation of a slab in our DFT code (64 atoms): 21 s on 16 vCPUs (AMD EPYC).", "rev-vdW-DF2 single point on a slab in our DFT code, with a search for lower electronic states, 3 runs (64 to 74 atoms): 12 to 159 s each on 16 vCPUs (AMD EPYC).", "r²SCAN+rVV10 single point on a slab in our DFT code, with a search for lower electronic states, 2 runs (64 to 74 atoms): 72 to 304 s each on 16 vCPUs (AMD EPYC, Intel Xeon).", "optB88-vdW single point on a slab in our DFT code, with a search for lower electronic states, 2 runs (64 to 74 atoms): 21 to 47 s each on 16 vCPUs (AMD EPYC, Intel Xeon).", "RPBE single point on a slab in our DFT code, with a search for lower electronic states, 2 runs (64 to 74 atoms): 18 to 74 s each on 16 vCPUs (AMD EPYC, Intel Xeon).", "searches for saddles and their ends with a learned potential, and not DFT (74 atoms): 28 s on one shared H100.", "rev-vdW-DF2 force constants of an adsorbate by finite differences in our DFT code, 2 runs (74 atoms): 355 to 432 s each on 16 vCPUs (AMD EPYC, Intel Xeon)."]}